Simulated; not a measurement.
{"formula": "K3B6O10Br", "space_group": "R3m", "property": "shifts of the vibrations at Γ with pressure", "method": {"name": "harmonic modes at Γ, from force constants by perturbation theory in r²SCAN, in cells with 2% less and more volume, with the shape and atoms relaxed", "program": "The DFT code, with our own scripts for the modes and their slopes", "known_error": "In our tests on 14 insulators without moments, half of 62 measured slopes, all under 10 cm⁻¹ per GPa, were met within 0.4, and nine in ten within 1.1."}, "notes": ["A Grüneisen parameter is −d ln ν/d ln V, and a slope is that times the frequency over the bulk modulus, both at zero pressure and 0 K.", "In our tests, two codes' Grüneisen parameters differed by up to 0.15 for lines above 170 cm⁻¹, and mostly by up to 0.4 for those from 90 to 150, and none under 90 was compared. For a line near 90 cm⁻¹ that pressure softens fast, they were −5.9 and −4.4.", "Polar modes are taken at their transverse frequencies.", "The remaining notes are on the crystal's structure and ground state.", "The gap in r²SCAN is typically 20 to 30% too narrow, by our tests."], "structure": {"cell": {"a": 10.114, "c": 8.859}, "sites": [["K", "9b", 0.1527, 0.8473, 0], ["B", "9b", 0.1501, 0.8499, 0.5538], ["B", "9b", 0.2461, 0.7539, 0.3359], ["O", "3a", 0, 0, 0.6624], ["O", "9b", 0.2222, 0.7778, 0.4928], ["O", "18c", 0.1002, 0.4328, 0.2572], ["Br", "3a", 0, 0, 0.2205]], "relaxed_in": "r²SCAN", "starting_structure": "a measured one from the Crystallography Open Database"}, "values": {"highest_mode_slope_cm-1_per_GPa": 5.4, "highest_mode_gruneisen_parameter": 0.21, "least_gruneisen_parameter_of_modes_from_50_cm-1": 0.0, "modes": [{"frequency_cm-1": 58, "symmetry": "A1", "allowed_in": "Raman and infrared", "gruneisen_parameter": 1.7, "slope_cm-1_per_GPa": 1.8, "kinetic_energy_and_motion": "Br 57%, K 21%"}, {"frequency_cm-1": 66, "symmetry": "E", "allowed_in": "Raman and infrared", "gruneisen_parameter": 0.0, "slope_cm-1_per_GPa": 0.0, "kinetic_energy_and_motion": "Br 56%, K 19%, O 17%"}, {"frequency_cm-1": 95, "symmetry": "A2", "allowed_in": "neither Raman nor infrared", "gruneisen_parameter": 1.7, "slope_cm-1_per_GPa": 3.0, "kinetic_energy_and_motion": "O 78%"}, {"frequency_cm-1": 110, "symmetry": "A1", "allowed_in": "Raman and infrared", "gruneisen_parameter": 1.1, "slope_cm-1_per_GPa": 2.3, "kinetic_energy_and_motion": "K 75%, Br 24%"}, {"frequency_cm-1": 112, "symmetry": "E", "allowed_in": "Raman and infrared", "gruneisen_parameter": 2.6, "slope_cm-1_per_GPa": 5.3, "kinetic_energy_and_motion": "O 64%, K 24%"}, {"frequency_cm-1": 123, "symmetry": "E", "allowed_in": "Raman and infrared", "gruneisen_parameter": 1.5, "slope_cm-1_per_GPa": 3.3, "kinetic_energy_and_motion": "K 79%, Br 17%"}, {"frequency_cm-1": 133, "symmetry": "E", "allowed_in": "Raman and infrared", "gruneisen_parameter": 3.0, "slope_cm-1_per_GPa": 7.3, "kinetic_energy_and_motion": "K 70%, O 22%"}, {"frequency_cm-1": 152, "symmetry": "A1", "allowed_in": "Raman and infrared", "gruneisen_parameter": 3.5, "slope_cm-1_per_GPa": 9.7, "kinetic_energy_and_motion": "K 76%, O 18%"}, {"frequency_cm-1": 156, "symmetry": "A2", "allowed_in": "neither Raman nor infrared", "gruneisen_parameter": 2.8, "slope_cm-1_per_GPa": 7.8, "kinetic_energy_and_motion": "K 82%, O 17%"}, {"frequency_cm-1": 168, "symmetry": "E", "allowed_in": "Raman and infrared", "gruneisen_parameter": 2.7, "slope_cm-1_per_GPa": 8.4, "kinetic_energy_and_motion": "K 75%, O 19%"}, {"frequency_cm-1": 243, "symmetry": "E", "allowed_in": "Raman and infrared", "gruneisen_parameter": 0.69, "slope_cm-1_per_GPa": 3.0, "kinetic_energy_and_motion": "O 87%"}, {"frequency_cm-1": 309, "symmetry": "A1", "allowed_in": "Raman and infrared", "gruneisen_parameter": 0.54, "slope_cm-1_per_GPa": 3.0, "kinetic_energy_and_motion": "O 85%"}, {"frequency_cm-1": 314, "symmetry": "A2", "allowed_in": "neither Raman nor infrared", "gruneisen_parameter": 0.34, "slope_cm-1_per_GPa": 2.0, "kinetic_energy_and_motion": "O 82%, B 15%"}, {"frequency_cm-1": 347, "symmetry": "E", "allowed_in": "Raman and infrared", "gruneisen_parameter": 0.66, "slope_cm-1_per_GPa": 4.2, "kinetic_energy_and_motion": "O 86%"}, {"frequency_cm-1": 392, "symmetry": "E", "allowed_in": "Raman and infrared", "gruneisen_parameter": 0.58, "slope_cm-1_per_GPa": 4.2, "kinetic_energy_and_motion": "O 88%"}, {"frequency_cm-1": 426, "symmetry": "A2", "allowed_in": "neither Raman nor infrared", "gruneisen_parameter": 0.93, "slope_cm-1_per_GPa": 7.2, "kinetic_energy_and_motion": "O 98%"}, {"frequency_cm-1": 484, "symmetry": "A1", "allowed_in": "Raman and infrared", "gruneisen_parameter": 0.93, "slope_cm-1_per_GPa": 8.2, "kinetic_energy_and_motion": "O 90%"}, {"frequency_cm-1": 493, "symmetry": "E", "allowed_in": "Raman and infrared", "gruneisen_parameter": 0.4, "slope_cm-1_per_GPa": 3.6, "kinetic_energy_and_motion": "O 70%, B 30%"}, {"frequency_cm-1": 557, "symmetry": "A2", "allowed_in": "neither Raman nor infrared", "gruneisen_parameter": 0.11, "slope_cm-1_per_GPa": 1.1, "kinetic_energy_and_motion": "O 65%, B 35%"}, {"frequency_cm-1": 568, "symmetry": "A1", "allowed_in": "Raman and infrared", "gruneisen_parameter": 0.44, "slope_cm-1_per_GPa": 4.5, "kinetic_energy_and_motion": "O 85%, B 15%"}, {"frequency_cm-1": 599, "symmetry": "E", "allowed_in": "Raman and infrared", "gruneisen_parameter": 0.13, "slope_cm-1_per_GPa": 1.4, "kinetic_energy_and_motion": "O 70%, B 30%"}, {"frequency_cm-1": 630, "symmetry": "A1", "allowed_in": "Raman and infrared", "gruneisen_parameter": 0.37, "slope_cm-1_per_GPa": 4.3, "kinetic_energy_and_motion": "O 73%, B 27%"}, {"frequency_cm-1": 681, "symmetry": "E", "allowed_in": "Raman and infrared", "gruneisen_parameter": 0.58, "slope_cm-1_per_GPa": 7.2, "kinetic_energy_and_motion": "O 51%, B 49%"}, {"frequency_cm-1": 716, "symmetry": "A1", "allowed_in": "Raman and infrared", "gruneisen_parameter": 0.09, "slope_cm-1_per_GPa": 1.2, "kinetic_energy_and_motion": "B 77%, O 23%"}, {"frequency_cm-1": 731, "symmetry": "E", "allowed_in": "Raman and infrared", "gruneisen_parameter": 0.17, "slope_cm-1_per_GPa": 2.2, "kinetic_energy_and_motion": "B 71%, O 29%"}, {"frequency_cm-1": 798, "symmetry": "E", "allowed_in": "Raman and infrared", "gruneisen_parameter": 0.87, "slope_cm-1_per_GPa": 12.6, "kinetic_energy_and_motion": "O 92%; stretches B–O"}, {"frequency_cm-1": 825, "symmetry": "E", "allowed_in": "Raman and infrared", "gruneisen_parameter": 0.58, "slope_cm-1_per_GPa": 8.6, "kinetic_energy_and_motion": "O 61%, B 39%; stretches B–O"}, {"frequency_cm-1": 865, "symmetry": "E", "allowed_in": "Raman and infrared", "gruneisen_parameter": 0.42, "slope_cm-1_per_GPa": 6.6, "kinetic_energy_and_motion": "O 54%, B 45%; stretches B–O"}, {"frequency_cm-1": 954, "symmetry": "A1", "allowed_in": "Raman and infrared", "gruneisen_parameter": 0.51, "slope_cm-1_per_GPa": 8.8, "kinetic_energy_and_motion": "B 73%, O 27%; stretches B–O"}, {"frequency_cm-1": 974, "symmetry": "A2", "allowed_in": "neither Raman nor infrared", "gruneisen_parameter": 0.47, "slope_cm-1_per_GPa": 8.3, "kinetic_energy_and_motion": "B 65%, O 35%; stretches B–O"}, {"frequency_cm-1": 993, "symmetry": "E", "allowed_in": "Raman and infrared", "gruneisen_parameter": 0.46, "slope_cm-1_per_GPa": 8.2, "kinetic_energy_and_motion": "B 66%, O 34%; stretches B–O"}, {"frequency_cm-1": 1004, "symmetry": "A1", "allowed_in": "Raman and infrared", "gruneisen_parameter": 0.32, "slope_cm-1_per_GPa": 5.8, "kinetic_energy_and_motion": "O 55%, B 45%"}, {"frequency_cm-1": 1157, "symmetry": "A1", "allowed_in": "Raman and infrared", "gruneisen_parameter": 0.29, "slope_cm-1_per_GPa": 6.1, "kinetic_energy_and_motion": "O 67%, B 33%; stretches B–O"}, {"frequency_cm-1": 1180, "symmetry": "E", "allowed_in": "Raman and infrared", "gruneisen_parameter": 0.21, "slope_cm-1_per_GPa": 4.5, "kinetic_energy_and_motion": "O 57%, B 43%; stretches B–O"}, {"frequency_cm-1": 1325, "symmetry": "E", "allowed_in": "Raman and infrared", "gruneisen_parameter": 0.3, "slope_cm-1_per_GPa": 7.2, "kinetic_energy_and_motion": "B 77%, O 23%; stretches B–O"}, {"frequency_cm-1": 1327, "symmetry": "A1", "allowed_in": "Raman and infrared", "gruneisen_parameter": 0.33, "slope_cm-1_per_GPa": 7.9, "kinetic_energy_and_motion": "B 77%, O 23%; stretches B–O"}, {"frequency_cm-1": 1337, "symmetry": "A2", "allowed_in": "neither Raman nor infrared", "gruneisen_parameter": 0.31, "slope_cm-1_per_GPa": 7.4, "kinetic_energy_and_motion": "B 76%, O 24%; stretches B–O"}, {"frequency_cm-1": 1431, "symmetry": "E", "allowed_in": "Raman and infrared", "gruneisen_parameter": 0.21, "slope_cm-1_per_GPa": 5.4, "kinetic_energy_and_motion": "B 65%, O 35%; stretches B–O"}], "bulk_modulus_GPa": 55, "percent_change_of_axes_for_1_percent_of_volume": {"a": 0.18, "c": 0.64}}, "ground_state": {"method": "r²SCAN", "program": "dft", "energy_above_hull_meV_per_atom": 0, "magnetic_order": "none"}, "notes_on_the_results": {"notes": ["A separate calculation of its harmonic spectrum, by frozen waves, found no imaginary mode at its own wavevectors."]}, "run_times": {"this_property": ["r²SCAN relaxation in a fixed cell, 5 runs (20 atoms, 160 k-points): from 14 s (3 steps) to 23 s (6 steps) on 16 vCPUs (AMD EPYC), summing to 86 s.", "r²SCAN DFPT Γ-point phonons with their ground state, 3 runs (20 atoms, 54 k-points): 39 to 59 s each on 16 vCPUs, summing to 2.5 min.", "Together these used 63 vCPU-minutes."]}}